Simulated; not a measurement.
{"title": "Si₃H₈(g) → Si₂H₅* + SiH₃*, at an adatom and the nearest rest atom (bare Ge and bare Ge) on Ge(111)-2×2 with adatoms", "sort": "dissociative adsorption", "process": "epitaxy on Ge from the vapour, or its doping, pretreatment or contamination", "equation": "Si₃H₈(g) → Si₂H₅* + SiH₃*", "surface": "Ge(111)-2×2 with adatoms: one adatom over a second-layer atom (the T4 site) and one rest atom in each 2×2 unit, as a model of the clean face's larger reconstruction. It is clean. The site is an adatom and the nearest rest atom (Ge and Ge), which are bare. In the equation, * marks a group on the surface.", "molecules": ["trisilane"], "series": [{"series": "dissociative adsorption, as the reaction changes (crystal: Ge; face: (111)-2×2 with adatoms; cover of the other sites: none; at an adatom and the nearest rest atom (bare Ge and bare Ge))", "what_changes": "the reaction", "here": "Si₃H₈(g) → Si₂H₅* + SiH₃*"}, {"series": "dissociative adsorption, as the crystal changes (reaction: Si₃H₈(g) → Si₂H₅* + SiH₃*; face: (111)-2×2 with adatoms; cover of the other sites: none; site: an adatom and the nearest rest atom)", "what_changes": "the crystal", "here": "Ge, at an adatom and the nearest rest atom (bare Ge and bare Ge)"}], "method": {"slab": "The slab has 8 atomic layers, and was built at the bulk's r²SCAN+rVV10 lattice constants. Its lowest two layers are held, as is the underside's ending of H. The top's reconstruction and cover were chosen, and weren't tested against others. For this record DFT relaxed all but the 36 held atoms of the slab's 111 (Ge₉₉H₁₂), in a periodic cell of 13.86 by 13.86 Å at 60° (1.66 nm²) that is 32.5 Å high.", "dft": "Plane-wave PAW DFT in our DFT code, with a cutoff of 510 eV (around which the plane waves fade out), a 2×2 mesh of k-points shifted from Γ by 0.5 and 0.5 of a step, Gaussian smearing of 0.02 eV and a dipole correction. Each gas is one molecule in a box, at the same cutoff. Structures were converged on r²SCAN+rVV10's own forces, to 0.03 eV/Å unless a doubt says otherwise, by our optimiser, in which a learned potential only chooses the next point. Each energy is then a single point with a search for lower electronic states, magnetic ones included. The values in HSE06-D3(BJ), rev-vdW-DF2 and RPBE are such single points on r²SCAN+rVV10's structures, and not those methods' own minima or saddles. RPBE has no dispersion term, so can put a state that dispersion binds, as it does a large adsorbed molecule, far too high.", "search": "Paths were searched with the potential PET-MAD (PET-MAD-S 1.6, learned from r²SCAN without spin), with D3(BJ) added. From 4 choices of reacting atoms it relaxed 112 poses with the bonds half made, tried to climb from 16 of them to saddles, and drove the bonds from 10 other starts, and found 9 paths, repeats included. The choices were of these sorts: Si₂H₅ goes to the Ge adatom and SiH₃ to the Ge rest atom; Si₂H₅ goes to the Ge rest atom and SiH₃ to the Ge adatom. 4 of the lowest paths were then tried in DFT. The record gives one that runs downhill from the gas if there is one, and otherwise the lowest, preferring those without side reactions. Each saddle has a negative curvature in DFT, and was followed down on both sides. A lower path, or another reaction altogether, may exist. Any barrier between the gas and the path's start wasn't searched for in DFT.", "zero_point_terms": "They are harmonic, from the vibrations of 20 atoms at and around the reacting bonds, with all the others held. Each is for r²SCAN+rVV10's own states, and needn't suit a method whose value is between others.", "warnings": "The optimiser's points go through the program's interface for dynamics, which can warn of a trajectory's energy whenever the search jumps to an unrelated structure. A real change of electronic state at a given structure shows against its single point, and is then listed as a doubt."}, "known_errors": ["This sort of step missed our check against measurements. Against 3 measured activation energies of hydrides' and HCl's sticking on Si(001) and Ge(001), with zero-point terms added and the lowest of our mechanisms for each, r²SCAN+rVV10 was off by 0.33 eV on average (98% of their mean size), and too low in each. On the same structures the error was 0.26 eV (77%) in HSE06-D3(BJ), 0.21 eV (62%) in rev-vdW-DF2, 0.19 eV (57%) in RPBE. An apparent activation energy of sticking is only a rough measure of the saddle's energy from the gas.", "In 94 random steps of this kind, a second search with two to four times the tries found a path more than 0.1 eV lower, or one with no barrier, in 6, where barriers averaged 1.0 eV. Six slower ones hadn't ended, and neither search can find a mechanism that wasn't among its routes.", "On our structures, mostly of non-metals, VASP's single points repeated 133 of r²SCAN+rVV10's barriers to 0.008 eV on average (1% of their mean size), and 159 reaction energies to 0.012 eV (1%). A finer k-mesh moved such values by under 0.01 eV on average (under 1%), and by 0.17 eV at most.", "Energies are electronic ones, extrapolated to no smearing, with no zero-point, thermal or entropy terms and no spin–orbit coupling. They hold for this slab and coverage, and the slab's size wasn't varied for this case."], "reacting_bonds": {"site_and_mechanism": "Si₂H₅ goes to the Ge rest atom and SiH₃ to the Ge adatom", "bonds_to_form": ["Si112–Ge3", "Si113–Ge110"], "bonds_to_break": ["Si112–Si113"]}, "outcome": "One saddle was found on the path.", "values": [{"quantity": "barrier", "definition": "The energy of the saddle less that of the adsorbed complex. The path itself starts 0.11 eV above the latter, and no barrier between those two was calculated.", "eV": {"r²SCAN+rVV10": 0.69, "HSE06-D3(BJ)": 0.73, "rev-vdW-DF2": 0.8, "RPBE": 0.85}, "agreement": "The slab's 3 methods with dispersion span 0.11 eV, or 16% of r²SCAN+rVV10's value.", "zero_point_term_to_add_eV": {"r²SCAN+rVV10": -0.02}}, {"quantity": "saddle's energy from the gas", "definition": "The energy of the saddle less that of the reactants apart. It's negative where the saddle lies below the gas's level.", "eV": {"r²SCAN+rVV10": 0.24, "HSE06-D3(BJ)": 0.03, "rev-vdW-DF2": 0.34, "RPBE": 1.11}, "agreement": "The slab's 3 methods with dispersion agree on the sign, and span 0.31 eV, or 129% of r²SCAN+rVV10's value. RPBE, without dispersion, has the same sign as r²SCAN+rVV10.", "zero_point_term_to_add_eV": {"r²SCAN+rVV10": -0.01}}, {"quantity": "reverse barrier", "definition": "The energy of the saddle less that of the path's end.", "eV": {"r²SCAN+rVV10": 1.67, "HSE06-D3(BJ)": 1.77, "rev-vdW-DF2": 1.44, "RPBE": 1.57}, "agreement": "The slab's 3 methods with dispersion span 0.33 eV, or 20% of r²SCAN+rVV10's value.", "zero_point_term_to_add_eV": {"r²SCAN+rVV10": -0.04}}, {"quantity": "largest rise", "definition": "Each method's own largest rise from one state to a later one, between the reactants and the products, among the states that it calculated. In r²SCAN+rVV10 it's from the adsorbed complex to the saddle.", "eV": {"r²SCAN+rVV10": 0.69, "HSE06-D3(BJ)": 0.73, "rev-vdW-DF2": 0.8, "RPBE": 1.11}, "agreement": "The slab's 3 methods with dispersion span 0.11 eV, or 16% of r²SCAN+rVV10's value.", "zero_point_term_to_add_eV": {"r²SCAN+rVV10": -0.02}}, {"quantity": "adsorption energy", "definition": "The energy of the adsorbed complex less that of the reactants apart. It's negative where the gas binds, before it reacts. Only places near the reacting sites were searched.", "eV": {"r²SCAN+rVV10": -0.46, "HSE06-D3(BJ)": -0.71, "rev-vdW-DF2": -0.46, "RPBE": 0.27}, "agreement": "The slab's 3 methods with dispersion agree on the sign, and span 0.25 eV, or 54% of r²SCAN+rVV10's value. RPBE, without dispersion, has the opposite sign to r²SCAN+rVV10.", "zero_point_term_to_add_eV": {"r²SCAN+rVV10": 0.01}}, {"quantity": "reaction energy", "definition": "The energy of the path's end less that of the reactants apart. It's negative where the step releases energy. The product is the minimum in which this path ends, and may not be the lowest.", "eV": {"r²SCAN+rVV10": -1.43, "HSE06-D3(BJ)": -1.74, "rev-vdW-DF2": -1.1, "RPBE": -0.45}, "agreement": "The slab's 3 methods with dispersion agree on the sign, and span 0.64 eV, or 45% of r²SCAN+rVV10's value. RPBE, without dispersion, has the same sign as r²SCAN+rVV10.", "zero_point_term_to_add_eV": {"r²SCAN+rVV10": 0.03}}], "rate_constants": {"about": "log₁₀ of rates in s⁻¹ over one saddle at one site, by harmonic transition-state theory. Each takes its method's energies, and r²SCAN+rVV10's quantum vibrations of the atoms that the zero-point terms cover, with those under 50 cm⁻¹ raised to that. The spread is that of the methods with dispersion. It isn't the whole error, since tunnelling, other paths, anharmonic motion and the other atoms' entropy are left out. None is given where a barrier is too low for the theory, or from a molecule that the method binds by under 3kT. They haven't been checked against measurements, and aren't rates of growth or etching.", "tables": [{"of": "From the gas over the saddle. It's for a free site and an ideal gas at 1 Torr, and holds while adsorbed molecules mostly desorb again. None is given where they would mostly fill the site.", "rates": [{"celsius": 300, "log10_per_second": {"r²SCAN+rVV10": -1.9, "HSE06-D3(BJ)": 0.0, "rev-vdW-DF2": -2.8, "RPBE": -9.6}, "spread_in_decades": 2.8}, {"celsius": 400, "log10_per_second": {"r²SCAN+rVV10": -1.5, "HSE06-D3(BJ)": 0.1, "rev-vdW-DF2": -2.2, "RPBE": -8.0}, "spread_in_decades": 2.3}, {"celsius": 500, "log10_per_second": {"r²SCAN+rVV10": -1.2, "HSE06-D3(BJ)": 0.2, "rev-vdW-DF2": -1.8, "RPBE": -6.9}, "spread_in_decades": 2.0}]}, {"of": "From the adsorbed complex over the saddle. The molecule can desorb instead, so this doesn't rank gases by how readily they react.", "rates": [{"celsius": 300, "log10_per_second": {"r²SCAN+rVV10": 5.7, "HSE06-D3(BJ)": 5.3, "rev-vdW-DF2": 4.8, "RPBE": null}, "spread_in_decades": 0.9}, {"celsius": 400, "log10_per_second": {"r²SCAN+rVV10": 6.6, "HSE06-D3(BJ)": 6.3, "rev-vdW-DF2": 5.8, "RPBE": null}, "spread_in_decades": 0.8}, {"celsius": 500, "log10_per_second": {"r²SCAN+rVV10": 7.2, "HSE06-D3(BJ)": 7.0, "rev-vdW-DF2": 6.5, "RPBE": null}, "spread_in_decades": 0.7}]}, {"of": "Backwards from the path's end over the saddle.", "rates": [{"celsius": 300, "log10_per_second": {"r²SCAN+rVV10": -2.0, "HSE06-D3(BJ)": -2.9, "rev-vdW-DF2": 0.0, "RPBE": -1.1}, "spread_in_decades": 2.9}, {"celsius": 400, "log10_per_second": {"r²SCAN+rVV10": 0.2, "HSE06-D3(BJ)": -0.6, "rev-vdW-DF2": 1.8, "RPBE": 0.9}, "spread_in_decades": 2.4}, {"celsius": 500, "log10_per_second": {"r²SCAN+rVV10": 1.7, "HSE06-D3(BJ)": 1.1, "rev-vdW-DF2": 3.2, "RPBE": 2.4}, "spread_in_decades": 2.1}]}]}, "states": {"about": "All of these are r²SCAN+rVV10's, unless a key names another method. An atom's number is its place in the cell, and a bonded neighbour is any atom within about 1.3 times the sum of the covalent radii, which at a saddle can be a mere contact. Energies count from the surface before the step, with any arriving gas far away. An imaginary wavenumber is from DFT's curvature along a direction that the optimiser's model gave, so its size is a lower limit. Stiff vibrations are the harmonic ones above 1300 cm⁻¹, of the atoms around the reacting bonds alone. Bader's charges are left out where their basins were doubtful, and on a slab with covalent bonds between like atoms, where their signs can mislead. Löwdin's are on another scale, and are too positive by the electrons that their orbitals miss, as their mean shows. A slab's gap and edges are those of the whole thin slab at its k-points, surface states and underside included, so they aren't the material's own. Those points omit Γ, so they can overstate even the slab's gap, and serve only to compare states. Where a molecule has no bound empty level, its LUMO is a state of its box. The dipole is the whole cell's, and is positive where its positive end is on top.", "in_order": [{"state": "the surface before the step", "is": "a minimum", "bonded_neighbours_Å": {"Ge3": "Ge14 2.48, Ge17 2.48, Ge15 2.48", "Ge110": "Ge16 2.59, Ge2 2.62, Ge4 2.63, Ge6 2.63"}, "loewdin_charges_e": {"Ge3": -0.09, "Ge110": 0.11, "mean of all atoms": 0.03}, "gap_eV": {"r²SCAN+rVV10": 0.6, "HSE06-D3(BJ)": 0.87}, "band_edges_from_the_vacuum_eV": {"r²SCAN+rVV10": {"highest_filled": -4.81, "lowest_empty": -4.21}, "HSE06-D3(BJ)": {"highest_filled": -4.88, "lowest_empty": -4.0}}, "dipole_e_Å": -0.27}, {"state": "the arriving gas", "is": "a molecule of Si₃H₈", "lengths_Å": {"Si112–Si113": 2.34}, "stiff_vibrations_per_cm": [2191, 2198, 2209, 2213, 2217, 2218, 2220, 2222], "bonded_neighbours_Å": {"Si112": "H122 1.49, H121 1.49, Si113 2.34, Si117 2.34", "Si113": "H114 1.48, H116 1.49, H115 1.49, Si112 2.34"}, "loewdin_charges_e": {"Si112": 0.24, "Si113": 0.4, "mean of all atoms": 0.05}, "homo_lumo_gap_eV": {"r²SCAN+rVV10": 6.35, "HSE06-D3(BJ)": 6.88}}, {"state": "the adsorbed complex", "is": "a minimum off the path, the lowest that was found with the gas whole, which may lie at another site", "energy_eV": -0.46, "lengths_Å": {"Si112–Si113": 2.34, "H118–Ge111": 2.86, "H115–Ge10": 2.91}, "stiff_vibrations_per_cm": [2179, 2182, 2185, 2192, 2193, 2198, 2203, 2215], "bonded_neighbours_Å": {"Ge10": "Ge19 2.49, Ge22 2.50, Ge24 2.50, Ge111 2.63", "Ge111": "Ge19 2.60, Ge10 2.63, Ge5 2.63, Ge7 2.63", "Si112": "H121 1.49, H122 1.49, Si117 2.34, Si113 2.34", "Si113": "H116 1.49, H114 1.49, H115 1.49, Si112 2.34", "H115": "Si113 1.49", "H118": "Si117 1.49"}, "loewdin_charges_e": {"Ge10": 0.02, "Ge111": 0.11, "Si112": 0.23, "Si113": 0.38, "H115": -0.1, "H118": -0.09, "mean of all atoms": 0.03}, "gap_eV": {"r²SCAN+rVV10": 0.59, "HSE06-D3(BJ)": 0.86}, "dipole_e_Å": -0.24}, {"state": "the path's start", "is": "a minimum", "energy_eV": -0.35, "lengths_Å": {"Si112–Ge3": 3.59, "Si113–Ge110": 5.96, "Si112–Si113": 2.34}}, {"state": "the saddle", "is": "a saddle", "energy_eV": 0.24, "lengths_Å": {"Si112–Ge3": 2.68, "Si113–Ge110": 2.82, "Si112–Si113": 2.58}, "angles_deg": {"Si113–Si112–Ge3": 160, "Si112–Si113–Ge110": 73}, "imaginary_wavenumber_per_cm": 173, "stiff_vibrations_per_cm": [1969, 2127, 2142, 2188, 2197, 2199, 2213, 2219], "bonded_neighbours_Å": {"Ge3": "Ge17 2.45, Ge15 2.45, Ge14 2.46, Si112 2.68", "Ge110": "Ge6 2.63, Ge2 2.68, Ge4 2.69, Ge16 2.75, Si113 2.82", "Si112": "H121 1.49, H122 1.50, Si117 2.33, Si113 2.58, Ge3 2.68", "Si113": "H116 1.49, H114 1.50, H115 1.50, Si112 2.58, Ge110 2.82"}, "loewdin_charges_e": {"Ge3": -0.06, "Ge110": 0.14, "Si112": 0.27, "Si113": 0.28, "mean of all atoms": 0.03}, "gap_eV": {"r²SCAN+rVV10": 0.55, "HSE06-D3(BJ)": 0.82}, "dipole_e_Å": -0.27}, {"state": "the path's end", "is": "a minimum", "energy_eV": -1.43, "lengths_Å": {"Si112–Ge3": 2.39, "Si113–Ge110": 2.4, "Si112–Si113": 4.71}, "stiff_vibrations_per_cm": [2169, 2178, 2197, 2205, 2206, 2212, 2220, 2221], "bonded_neighbours_Å": {"Ge3": "Si112 2.39, Ge14 2.43, Ge15 2.43, Ge17 2.43", "Ge110": "Si113 2.40, Ge6 2.59, Ge2 2.60, Ge4 2.60, Ge16 2.91", "Si112": "H121 1.49, H122 1.49, Si117 2.34, Ge3 2.39", "Si113": "H116 1.48, H114 1.48, H115 1.48, Ge110 2.40"}, "loewdin_charges_e": {"Ge3": -0.02, "Ge110": 0.03, "Si112": 0.26, "Si113": 0.44, "mean of all atoms": 0.03}, "gap_eV": {"r²SCAN+rVV10": 0.52, "HSE06-D3(BJ)": 0.79}, "dipole_e_Å": -0.11}]}, "structures": {"about": "Positions in Å of the reacting groups and the atoms that hold them, with the vacuum along +z. The slab is periodic in its plane, so two bonded atoms may be printed a cell apart. The minima and saddles are r²SCAN+rVV10's.", "the path's start": "Ge2 9.29 0.10 18.03; Ge3 5.78 1.99 18.71; Ge4 12.60 2.00 18.03; Ge6 9.28 3.92 18.04; Ge14 6.85 0.13 17.49; Ge15 3.62 2.01 17.50; Ge16 10.39 2.02 16.87; Ge17 6.84 3.87 17.49; Ge110 10.39 2.00 19.47; Si112 6.73 3.46 21.84; Si113 7.25 4.55 23.85; H114 8.61 5.15 23.82; H115 6.26 5.63 24.12; H116 7.19 3.58 24.98; Si117 4.66 2.37 22.04; H118 4.80 0.91 21.84; H119 4.11 2.59 23.41; H120 3.66 2.90 21.08; H121 6.70 4.48 20.75; H122 7.80 2.48 21.53", "the saddle": "Ge2 9.31 0.13 18.03; Ge3 5.77 2.02 18.46; Ge4 12.56 2.02 18.19; Ge6 9.31 3.89 18.06; Ge14 6.88 0.07 17.44; Ge15 3.51 2.01 17.50; Ge16 10.43 2.02 16.89; Ge17 6.90 3.93 17.43; Ge110 10.29 2.03 19.64; Si112 7.25 2.23 20.68; Si113 9.27 2.10 22.27; H114 10.59 2.77 22.44; H115 8.42 2.80 23.28; H116 9.41 0.69 22.71; Si117 5.79 0.92 21.95; H118 5.71 -0.40 21.27; H119 6.27 0.72 23.34; H120 4.45 1.55 21.97; H121 7.11 3.71 20.68; H122 8.00 1.58 19.55", "the path's end": "Ge2 9.38 0.21 18.12; Ge3 5.77 2.00 18.23; Ge4 12.46 2.00 18.11; Ge6 9.38 3.81 18.11; Ge14 6.96 0.03 17.47; Ge15 3.47 2.01 17.45; Ge16 10.39 2.00 16.77; Ge17 6.96 3.98 17.46; Ge110 10.38 2.02 19.69; Si112 5.88 2.10 20.62; Si113 10.35 2.07 22.09; H114 11.48 2.91 22.57; H115 9.07 2.66 22.56; H116 10.49 0.69 22.62; Si117 3.87 1.53 21.67; H118 3.75 0.05 21.80; H119 3.81 2.13 23.03; H120 2.71 2.03 20.88; H121 6.27 3.49 20.99; H122 6.97 1.20 21.07"}, "run_times": ["relaxations with the learned potential PET-MAD and D3(BJ) (111 atoms): 57 s on 8 vCPUs (AMD EPYC).", "search for the step's paths with the learned potential PET-MAD and D3(BJ) (122 atoms): 2,850 s on 16 vCPUs (AMD EPYC).", "r²SCAN+rVV10 relaxation in our DFT code, with the learned potential PET-MAD choosing the steps, 4 runs (111 to 122 atoms): 125 to 1,181 s each on 16 vCPUs (AMD EPYC, Intel Xeon).", "r²SCAN+rVV10 single point in our DFT code, with a search for lower electronic states, 7 runs (111 to 122 atoms): 507 to 1,718 s each on 16 vCPUs (AMD EPYC, Intel Xeon).", "r²SCAN+rVV10 relaxation of a molecule in our DFT code, with the learned potential PET-MAD choosing the steps (11 atoms): 22 s on 8 vCPUs (AMD EPYC).", "r²SCAN+rVV10 single point of a molecule in our DFT code, with a search for lower electronic states (11 atoms): 31 s on 8 vCPUs (AMD EPYC).", "r²SCAN+rVV10 search for saddles and their ends in our DFT code, with the learned potential PET-MAD choosing the steps (122 atoms): 4,473 s on 16 vCPUs (AMD EPYC).", "rev-vdW-DF2 single point of a molecule in our DFT code, with a search for lower electronic states (11 atoms): 13 s on 8 vCPUs (AMD EPYC).", "RPBE single point of a molecule in our DFT code, with a search for lower electronic states (11 atoms): 8 s on 8 vCPUs (AMD EPYC).", "HSE06-D3(BJ) single point of a molecule in our DFT code, with a search for lower electronic states (11 atoms): 28 s on 8 vCPUs (AMD EPYC).", "rev-vdW-DF2 single point in our DFT code, with a search for lower electronic states (111 atoms): 736 s on 16 vCPUs (Intel Xeon).", "RPBE single point in our DFT code, with a search for lower electronic states (111 atoms): 1,176 s on 16 vCPUs (Intel Xeon).", "HSE06-D3(BJ) single point in our DFT code, with a search for lower electronic states (111 atoms): 895 s on 32 vCPUs (Intel Xeon).", "rev-vdW-DF2 single points on 3 structures in our DFT code, with a search for lower electronic states (122 atoms): 1,273 s on 16 vCPUs (Intel Xeon).", "RPBE single points on 3 structures in our DFT code, with a search for lower electronic states (122 atoms): 1,310 s on 16 vCPUs (Intel Xeon 6975P-C).", "HSE06-D3(BJ) single points on 3 structures in our DFT code, with a search for lower electronic states (122 atoms): 176 s on one H100.", "r²SCAN+rVV10 force constants by finite differences in our DFT code, 4 runs (111 to 122 atoms): 3,185 to 7,772 s each on 16 vCPUs (AMD EPYC 9755, Intel Xeon).", "r²SCAN+rVV10 force constants by finite differences in our DFT code (11 atoms): 328 s on 8 vCPUs (AMD EPYC)."]}